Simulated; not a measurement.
{"formula": "Cs3(BH4)(B12H12)", "space_group": "P23", "property": "relaxed structure and formation energy", "method": {"name": "r²SCAN", "program": "dft", "known_error": "On compounds other than oxides and halides in our tests, it missed measured formation enthalpies by 0.06 eV per atom and volumes by 1.6% on average. Its competing phases and elements may have used one too. Put on one zero, their energies agreed within 0.13 meV per atom in nine of ten, but about one magnetic run in fifty ended in another state."}, "notes": ["A learned potential took the relaxation's first steps, and DFT finished it. No distortion of lower symmetry was looked for, except any that an order of spins or orbitals brings, so the crystal may be unstable against one.", "The hull is built from a list of measured and predicted phases of these elements, in the same method. Most of those were relaxed by a learned potential and then loosely by DFT, which in a few left the potential's cell as it was.", "The formation energy leaves out zero-point energy, which matters with so much hydrogen.", "A label such as B1 counts that element's sites, in the structure's order.", "The formation energy is relative to bcc Cs, α-rhombohedral B and H₂ molecules.", "Our list of phases has no other structure of this formula, so none was compared.", "The gap in r²SCAN is typically 20 to 30% too narrow, by our tests."], "values": {"formation_energy_eV_per_atom": -0.4, "energy_above_hull_meV_per_atom": 33, "cohesive_energy_eV_per_atom": 4.15, "band_gap_eV": 5.57, "gap_is_direct": true, "least_direct_gap_eV": 5.57, "density_g_per_cm3": 1.94, "volume_Å3_per_atom": 14.85, "magnetic_order": "none", "dimensions_of_bonding": 3, "is_polar": false, "nearest_neighbours_Å": {"B–H": 1.19, "Cs–H": 2.82}, "neighbours": {"Cs": "8 H (4 at 2.82 and 4 at 3.35 Å)", "B1": "4 H at 1.23 Å", "B2": "1 H at 1.19 Å and 5 B at 1.77 Å", "H1": "1 B at 1.23 Å and 3 Cs at 3.35 Å", "H2": "1 B at 1.19 Å and 1 Cs at 2.82 Å"}, "lowest_mixture_of_other_formulas": [{"formula": "Cs2B12H12", "space_group": "Fm-3", "share_of_atoms": 0.812, "formation_energy_eV_per_atom": -0.427, "structure_is_from": "the Materials Project"}, {"formula": "CsBH4", "space_group": "F-43m", "share_of_atoms": 0.188, "formation_energy_eV_per_atom": -0.46, "structure_is_from": "the Materials Project"}], "energy_above_that_mixture_meV_per_atom": 33}, "structure": {"cell": {"a": 7.804}, "sites": [["Cs", "3c", 0, 0.5, 0.5], ["B", "1b", 0.5, 0.5, 0.5], ["B", "12j", 0, 0.1132, 0.184], ["H", "4e", 0.4089, 0.4089, 0.4089], ["H", "12j", 0, 0.1893, 0.3166]], "relaxed_in": "r²SCAN", "before_relaxation": {"source": "a calculated one from the Materials Cloud three-dimensional crystals database, as copied in the data set Massive Atomic Diversity", "space_group": "P23", "cell": {"a": 7.717}, "sites": [["Cs", "3c", 0, 0.5, 0.5], ["B", "1b", 0.5, 0.5, 0.5], ["B", "12j", 0, 0.1144, 0.1858], ["H", "4e", 0.4072, 0.4072, 0.4072], ["H", "12j", 0, 0.1917, 0.3214]]}}, "notes_on_the_results": {"notes": ["No moments survive from a start with parallel spins.", "The band gap is direct, at Γ."]}, "run_times": {"relaxation_and_ground_state": ["The learned potential PET-MAD, first guess at the structure, which DFT may not use (32 atoms): 15 s on 4 vCPUs (AMD EPYC).", "r²SCAN single point (32 atoms, 3×3×3 k-mesh, spin-polarised): 15 s on 4 vCPUs (AMD EPYC).", "r²SCAN relaxation, 2 runs (32 atoms): 9 s (3×3×3 k-mesh, 6 steps) and 9 s (5×5×5 k-mesh, 2 steps) on 16 vCPUs (AMD EPYC).", "r²SCAN single point with band energies (32 atoms, 3×3×3 k-mesh, bands at 22 k-points): 8 s on 16 vCPUs (AMD EPYC).", "r²SCAN single point with band energies (32 atoms, 3×3×3 k-mesh, bands at 8 k-points): 18 s on 4 vCPUs (AMD EPYC).", "Together these used 10 vCPU-minutes."]}}